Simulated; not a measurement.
{"formula": "Ni15O16", "space_group": "R-3m", "property": "band gap", "method": {"name": "HSE06, without phonons or spin–orbit coupling", "program": "dft", "known_error": "In our tests HSE06 and r²SCAN disagreed on which magnets are half-metals, as on Co₂MnSi and Co₂FeSi, and we have no test of one spin's gap against measurement."}, "notes": ["HSE06 exaggerates a metal's splitting of the spins, and can make a half-metal of one that really has no such gap, or no moments.", "The calculation keeps the crystal's symmetry, so it could miss a gap that needs orbitals or charges to order, or atoms to pair.", "The remaining notes are on the crystal's structure and ground state.", "r²SCAN+U can choose the wrong magnetic order, or give one to a crystal that really has none."], "caution": "The crystal's structure or ground state is in some doubt; see the notes after the results.", "values": {"band_gap_eV": 0.0, "gap_of_one_spin_eV": 4.04, "sizes_of_the_largest_moments_within_atomic_spheres_μB": {"Ni": 1.69}}, "structure": {"cell": {"a": 5.898, "c": 28.748}, "sites": [["Ni", "3a", 0, 0, 0], ["Ni", "6c", 0, 0, 0.2509], ["Ni", "9d", 0.5, 0, 0.5], ["Ni", "9e", 0.5, 0, 0], ["Ni", "18h", 0.1637, 0.8363, 0.581], ["O", "6c", 0, 0, 0.1251], ["O", "6c", 0, 0, 0.3752], ["O", "18h", 0.1549, 0.8451, 0.2113], ["O", "18h", 0.1663, 0.8337, 0.9585]], "relaxed_in": "r²SCAN+U (U = 2.4 eV on Ni)", "starting_structure": "a calculated one from the Materials Project"}, "ground_state": {"method": "r²SCAN+U", "program": "dft", "energy_above_hull_meV_per_atom": 33, "band_gap_eV": 0.0, "magnetic_order": "ferrimagnetic"}, "notes_on_the_results": {"notes": ["It is a half-metal in HSE06: the minority spin has a gap of 4.04 eV, with the Fermi level about 1.0 eV above the gap's lower edge.", "In r²SCAN+U it is a half-metal too.", "The remaining notes are on the crystal's structure and ground state.", "The ground state's Fermi level lies about 0.6 eV below a gap of about 1.8 eV, with 2 holes between them for every 31 atoms.", "The crystal comes out as a metal with its U, which suits insulators: a U favours moments, and an order of charges or orbitals that would open a gap can be missed."]}, "run_times": {"this_property": ["HSE06 single point with band energies, 2 runs (31 atoms, 64 k-points, bands at 7 k-points, spin-polarised): 2.1 to 2.5 min each on 32 vCPUs (AMD EPYC).", "PBEsol+U single point, 6 runs (31 atoms, 16 k-points, spin-polarised): 12 to 44 s each on 4 vCPUs (AMD EPYC), summing to 2.9 min.", "PBEsol+U search for the lowest filling of the orbitals (31 atoms, 16 k-points, spin-polarised, light settings): 21 s on 4 vCPUs (AMD EPYC).", "Together these used 2.7 vCPU-hours."]}}